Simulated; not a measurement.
{"formula": "Ag2Au2In", "space_group": "C2/m", "property": "plasma frequency and Fermi velocity", "method": {"name": "r²SCAN", "program": "The DFT code and BoltzTraP2 26.3.1", "known_error": "In our tests on 28 metals, its plasma frequencies missed the measured ones by 13% in the median and were mostly too high, most of all in the magnets Fe and FeSn, at 1.7 and 2.6 times the measured."}, "notes": ["BoltzTraP2 interpolated the bands from 2317 irreducible k-points. The sums over the Fermi surface are at 300 K, without spin–orbit coupling. The plasma frequency is Drude's, unscreened. All electrons are taken to have one mean free path λ, which isn't calculated. Correlations that make electrons heavier are left out."], "caution": "The crystal's structure or ground state is in some doubt; see the notes after the results.", "structure": {"cell": {"a": 9.295, "b": 4.184, "c": 9.335, "beta": 88.94}, "sites": [["Ag", "4i", 0.0498, 0, 0.3516], ["Ag", "4i", 0.1495, 0, 0.0473], ["Au", "4i", 0.3509, 0, 0.451], ["Au", "4i", 0.4537, 0, 0.1502], ["In", "4i", 0.2478, 0, 0.7476]], "relaxed_in": "r²SCAN", "starting_structure": "a calculated one from the Alexandria database"}, "values": {"plasma_frequency_eV": 7.24, "rms_fermi_velocity_1e5_m_per_s": 11.7, "resistivity_times_mean_free_path_1e-16_ohm_m2": 11.4, "lowest_plasma_frequency_eV": 6.65, "highest_plasma_frequency_eV": 7.75, "resistivity_times_mean_free_path_along_best_axis_1e-16_ohm_m2": 10.1, "resistivity_times_mean_free_path_along_worst_axis_1e-16_ohm_m2": 13.3}, "ground_state": {"method": "r²SCAN", "program": "dft", "energy_above_hull_meV_per_atom": 26, "magnetic_order": "none"}, "notes_on_the_results": {"notes": ["The plasma frequency is 7.75 eV at 2° from the normal to the bc plane, 7.27 along b and 6.65 at 2° from c, with a root mean square of 7.24. On their own k-mesh, these sums have 0.27 states per eV and atom at the Fermi level.", "The resistivity times λ is 10.1 × 10⁻¹⁶ Ω m² at 5° from the normal to the bc plane, 11.3 along b and 13.3 at 5° from c, with a harmonic mean of 11.4.", "The remaining notes are on the crystal's structure and ground state.", "Another structure of this formula, one from Alexandria in space group C2/c, lies 5 meV per atom below the crystal."]}, "run_times": {"this_property": ["r²SCAN single point with band energies, 9 runs (10 atoms, 288 k-points): from 16 s (bands at 124 k-points) to 21 s (bands at 773 k-points) on 16 vCPUs, summing to 2.8 min.", "BoltzTraP2, band interpolation and Boltzmann transport, 4 runs (10 atoms, 7 bands): from 15 s (124 irreducible k-points) to 36 s (2,317 irreducible k-points) on 4 vCPUs (Intel Xeon), summing to 95 s.", "Together these used 50 vCPU-minutes."]}}